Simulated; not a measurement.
{"formula": "PdPtCuGe", "space_group": "F-43m", "property": "orbital make-up of the electronic states", "method": {"name": "r²SCAN, with Löwdin's projections of the states", "program": "our DFT code", "known_error": "In our tests on 61 crystals, our DFT code and VASP agreed within 0.05 eV on a centre and 1 point on a share nine times in ten, but another choice of orbitals often changes a share by 10 to 60% of itself, and typically moves a centre by 0.1 eV, or by 0.3 for an early metal's d and 0.7 for a metal's p."}, "notes": ["Our DFT code projects the states on free atoms' orbitals, made orthogonal by Löwdin's method, and our own script averages over energy, so counts and shares are approximate.", "A shell's centre is the mean energy of the middle 80% of its filled states, over all its element's atoms, and its marks are the means around their 10% and 90% points. Its count includes its share of the bonds, so a formally empty shell has one too.", "Energies are from the Fermi level, and states are counted down to −12 eV, or −17 for Ge 4s and Ge 4p. A shell may have gaps between its marks, so its centre is a mean and needn't be a level. Weight in a distant band can pull a mark far out, and the centre too.", "Densities of states are of both spins, and are converged to about 5%, except beside narrow peaks and in dips. Those at the Fermi level are averaged over about 0.1 eV, so beside a steep edge they take in its tail.", "The rest of the states lies in shells that aren't named, such as most elements' outer s, or in no orbital, as between the atoms. Most metals' empty p shells aren't projected on, so their neighbours' counts and shares take in part of that weight.", "These states are calculated without spin–orbit coupling, which would split Pt 5d."], "structure": {"cell": {"a": 6.077}, "sites": [["Pd", "4a", 0, 0, 0], ["Pt", "4b", 0.5, 0.5, 0.5], ["Cu", "4c", 0.25, 0.25, 0.25], ["Ge", "4d", 0.75, 0.75, 0.75]], "relaxed_in": "r²SCAN", "starting_structure": "a calculated one from the Alexandria database"}, "values": {"filled_shells": {"Pd 4d": {"electrons_per_atom": 9.4, "centre_eV": -3.5, "lower_mark_eV": -5.8, "upper_mark_eV": -1.4}, "Pt 5d": {"electrons_per_atom": 9.1, "centre_eV": -3.85, "lower_mark_eV": -6.0, "upper_mark_eV": -1.4}, "Cu 3d": {"electrons_per_atom": 9.8, "centre_eV": -2.77, "lower_mark_eV": -4.6, "upper_mark_eV": -1.6}, "Ge 4s": {"electrons_per_atom": 1.4, "centre_eV": -9.84, "lower_mark_eV": -11.4, "upper_mark_eV": -2.9}, "Ge 4p": {"electrons_per_atom": 2.9, "centre_eV": -4.87, "lower_mark_eV": -7.3, "upper_mark_eV": -0.8}}, "states_at_the_fermi_level_per_eV_per_atom": 0.45, "mean_states_per_eV_per_atom_in_ranges_from_the_fermi_level": {"−1.5 to 0 eV": 0.49, "−0.3 to 0 eV": 0.47, "0 to 0.3 eV": 0.46, "0 to 1.5 eV": 0.35}, "shares_at_the_fermi_level_percent": {"Ge 4p": 25, "Pt 5d": 22, "Pd 4d": 19, "Ge 4s": 9, "Cu 3d": 8, "the rest": 17}, "states_at_the_fermi_level_per_eV_per_atom_of_its_element": {"Pd 4d": 0.34, "Pt 5d": 0.4, "Cu 3d": 0.14, "Ge 4s": 0.16, "Ge 4p": 0.45}}, "ground_state": {"method": "r²SCAN", "program": "our DFT code", "energy_above_hull_meV_per_atom": 107, "magnetic_order": "none"}, "notes_on_the_results": {"notes": ["Within 1.5 eV of the Fermi level the density of states, per eV and atom and averaged over about 0.1 eV, is highest (1.61) at the lower end of that range. Within 1.5 eV of the Fermi level it is lowest (0.22) at −1.05 eV."]}, "run_times": {"this_property": ["Our DFT code, r²SCAN single point with density of states (4 atoms, 10×10×10 k-mesh, 19×19×19 k-mesh for the density of states): 19 s on 4 vCPUs (AMD EPYC)."]}}